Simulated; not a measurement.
{"formula": "PtAl", "space_group": "P2_13", "property": "Raman spectrum", "method": {"name": "harmonic modes at Γ, from force constants by perturbation theory in r²SCAN", "program": "The DFT code, with our own scripts for the modes and their symmetries", "known_error": "In our tests on 8 metals, half of 23 measured Raman lines were met within 2.1%, but three were 13 to 15% off."}, "notes": ["The lines' areas aren't calculated.", "The k-points can move a metal's low modes far: in our tests a denser mesh raised one by half in one metal, and made a large imaginary one real in another.", "The values leave out spin–orbit coupling."], "caution": "Some of these results are doubtful; see the notes after them.", "values": {"lines_allowed_by_symmetry": 9, "strongest_line_cm-1": null, "strongest_line_percent_of_area": null, "strongest_line_efficiency_1e-9_per_cm_per_sr": null, "total_efficiency_1e-9_per_cm_per_sr": null, "lines": [{"frequency_cm-1": 98, "symmetry": "A", "kinetic_energy_and_motion": "Pt 100%"}, {"frequency_cm-1": 108, "symmetry": "T", "kinetic_energy_and_motion": "Pt 95%"}, {"frequency_cm-1": 109, "symmetry": "E", "kinetic_energy_and_motion": "Pt 96%"}, {"frequency_cm-1": 123, "symmetry": "T", "kinetic_energy_and_motion": "Pt 97%"}, {"frequency_cm-1": 254, "symmetry": "T", "kinetic_energy_and_motion": "Al 88%"}, {"frequency_cm-1": 264, "symmetry": "E", "kinetic_energy_and_motion": "Al 96%"}, {"frequency_cm-1": 302, "symmetry": "T", "kinetic_energy_and_motion": "Al 96%"}, {"frequency_cm-1": 303, "symmetry": "A", "kinetic_energy_and_motion": "Al 100%"}, {"frequency_cm-1": 341, "symmetry": "T", "kinetic_energy_and_motion": "Al 96%"}], "optical_modes_by_where_symmetry_allows_them": {"Raman": "2A + 2E", "Raman and infrared": "5T"}}, "structure": {"cell": {"a": 4.879}, "sites": [["Pt", "4a", 0.0951, 0.0951, 0.0951], ["Al", "4a", 0.4059, 0.4059, 0.4059]], "relaxed_in": "r²SCAN", "starting_structure": "a calculated one from the Materials Project"}, "ground_state": {"method": "r²SCAN", "program": "dft", "energy_above_hull_meV_per_atom": 0, "magnetic_order": "none"}, "notes_on_the_results": {"notes": ["In r²SCAN the crystal has no gap, so any laser would be in resonance.", "A separate calculation of its harmonic spectrum, by frozen waves, found no imaginary mode at its own wavevectors.", "The remaining notes are on the crystal's structure and ground state.", "Learned potentials relaxed some other structures of this formula and put them higher, and DFT didn't calculate them, so one may still be lower.", "Spin–orbit coupling takes the ground state's density of states at the Fermi level from 0.14 to 0.17 per eV per atom."]}, "run_times": {"this_property": ["r²SCAN DFPT Γ-point phonons with their ground state (8 atoms, 686 k-points): 90 s on 16 vCPUs (AMD EPYC)."]}}